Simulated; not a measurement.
{"material": "amorphous Mg₀.₆Hf₀.₄O₁.₄ on InGaAs₂", "family": "amorphous insulators on silicon, germanium and other cubic channels", "design": {"channel": "InGaAs2", "host": "Mg", "guest": "Hf", "share": 0.4, "nitrogen": 0}, "what": "one periodic stack of amorphous Mg₀.₆Hf₀.₄O₁.₄ and InGaAs₂(001), with two interfaces", "formula": "Ga24Hf26In24Mg39As40O103", "method": "A stack is periodic, with two abrupt interfaces on InGaAs₂(001), and has no native oxide, interlayer, hydrogen or fixed charge. Both of the channel's faces end in Ga and In. The insulator has just enough extra anions to take the electrons of the faces' cut bonds. The channel is an unstrained, ordered cell of eight atoms, and not a random alloy. The insulator was melted and quenched between the faces by the learned potential PET-MAD, with every mass set to 25 u, under restraints that keep the channel whole, its back bonds free of anions, the anions apart and the film unpolarised. Then r²SCAN relaxed it for up to about eight steps at one k-point, with the channel's inner planes held, and lined up the two sides by the potentials at their atoms. The insulator's edges are medians over 6 cells of the glass alone, which PET-MAD quenched and r²SCAN relaxed. They are from PBE0 with 1/ε∞ of exact exchange, in one snapshot of PET-MAD's zero-point and 300 K vibrations. The channel's edges are HSE06's at r²SCAN's lattice, with the valence edge raised as spin–orbit coupling raises r²SCAN's. The code is our DFT code, but for the channel's lattice and spin–orbit shift and the glass's ε∞, which are VASP's.", "check_against_measurements": {"summary": "This method failed its check, against internal photoemission from one group on 12 channels and photoemission from seven groups on silicon. Between channels, a change in the insulator's conduction edge over the channel's valence edge was 0.68 eV off (root mean square), where 0.5 was allowed and predicting no change gives 0.70. A change of insulator was 0.69 eV off for electrons, against 0.64, and 0.87 for holes, against 0.92. Without silica, both were about twice as far off as predicting no change. Against internal photoemission, the conduction edges of insulators other than silica lay 0.5 eV too low on silicon, on average, and 0.5 eV too high on germanium. Barriers for holes were 0.7 eV too high on average, and Al₂O₃'s and HfO₂'s on silicon 0.9 to 2.3 eV too high. Nine of the alloy channels weren't compared, SiGe among them. The channel's gap, which the barrier for electrons subtracts, is unchecked, as are the density, the permittivity and the bonds.", "properties": {}}, "caveats": ["The potential feels no long-range field, and it sets where the ions near the interface end up, and so the interface's dipole. Melting eight pairs again in r²SCAN moved their mean barriers by up to 0.7 eV, and the standard errors leave that out.", "A stack has a gap if r²SCAN gives it over 0.3 eV at its one k-point. The others are averaged in, and the mean is unsound if they are the majority.", "By our own rule, a cell is partly crystallised if its cations' strongest Bragg peak is over half a perfect crystal's. Glassy ones have 0.15 to 0.4 of it, and some lie between.", "The hybrid's gaps of these glasses can miss those of real films by about 2 eV either way. Silica's is 9.9 eV against a measured 8.9 (Afanas'ev and Stesmans, 2000)."], "this_stack": {"electron_barrier_ev": 2.849, "hole_barrier_ev": 2.846, "r2scan_gap_at_one_k_point_ev": 1.498}, "mean_of_all_stacks": {"electron_barrier_ev": 2.849, "hole_barrier_ev": 2.843, "percent_with_a_gap": 100.0}, "partly_crystallised": false, "strongest_bragg_peak_of_the_cations": 0.294, "mean_atom_of_the_channel_faces": {"bonds_to_insulator_anions": 2.0, "bonds_to_insulator_cations": 0.375, "bonds_along_the_face": 0.0, "share_with_under_four_bonds": 0.0}, "largest_force_left_ev_angstrom": 0.063, "quench_ps": 13.8, "structure_from_learned_potential": {"lattice_angstrom": [[11.782, 0.0, 0.0], [0.0, 11.782, 0.0], [0.0, 0.0, 31.947]], "sites_fractional": [["Ga", 0.0182, 0.9991, 0.4563], ["In", 0.2904, 0.2728, 0.4673], ["Ga", 0.0232, 0.5102, 0.4597], ["In", 0.221, 0.739, 0.4647], ["Ga", 0.5088, 0.0159, 0.456], ["In", 0.7295, 0.2206, 0.4658], ["Ga", 0.5087, 0.4878, 0.4594], ["In", 0.7809, 0.8121, 0.4735], ["As", 0.1278, 0.3705, 0.4178], ["As", 0.3861, 0.135, 0.4138], ["As", 0.1186, 0.8683, 0.4109], ["As", 0.3917, 0.6351, 0.4205], ["As", 0.6238, 0.3657, 0.4148], ["As", 0.8932, 0.1335, 0.4176], ["As", 0.6229, 0.8755, 0.4166], ["As", 0.8855, 0.6404, 0.4229], ["Ga", 0.0037, 0.2543, 0.3698], ["In", 0.2528, 0.0027, 0.3682], ["Ga", 0.9951, 0.747, 0.3681], ["In", 0.2579, 0.5062, 0.3714], ["Ga", 0.5036, 0.2538, 0.3669], ["In", 0.7557, 0.0049, 0.3704], ["Ga", 0.504, 0.7525, 0.3705], ["In", 0.7568, 0.5073, 0.3717], ["As", 0.1151, 0.125, 0.3227], ["As", 0.385, 0.375, 0.3227], ["As", 0.1151, 0.625, 0.3227], ["As", 0.385, 0.875, 0.3227], ["As", 0.6151, 0.125, 0.3227], ["As", 0.885, 0.375, 0.3227], ["As", 0.6151, 0.625, 0.3227], ["As", 0.885, 0.875, 0.3227], ["Ga", 0.0, 0.0, 0.2766], ["In", 0.25, 0.25, 0.2766], ["Ga", 0.0, 0.5, 0.2766], ["In", 0.25, 0.75, 0.2766], ["Ga", 0.5, 0.0, 0.2766], ["In", 0.75, 0.25, 0.2766], ["Ga", 0.5, 0.5, 0.2766], ["In", 0.75, 0.75, 0.2766], ["As", 0.1151, 0.375, 0.2305], ["As", 0.385, 0.125, 0.2305], ["As", 0.1151, 0.875, 0.2305], ["As", 0.385, 0.625, 0.2305], ["As", 0.6151, 0.375, 0.2305], ["As", 0.885, 0.125, 0.2305], ["As", 0.6151, 0.875, 0.2305], ["As", 0.885, 0.625, 0.2305], ["Ga", 0.0, 0.25, 0.1844], ["In", 0.25, 0.0, 0.1844], ["Ga", 0.0, 0.75, 0.1844], ["In", 0.25, 0.5, 0.1844], ["Ga", 0.5, 0.25, 0.1844], ["In", 0.75, 0.0, 0.1844], ["Ga", 0.5, 0.75, 0.1844], ["In", 0.75, 0.5, 0.1844], ["As", 0.1151, 0.125, 0.1383], ["As", 0.385, 0.375, 0.1383], ["As", 0.1151, 0.625, 0.1383], ["As", 0.385, 0.875, 0.1383], ["As", 0.6151, 0.125, 0.1383], ["As", 0.885, 0.375, 0.1383], ["As", 0.6151, 0.625, 0.1383], ["As", 0.885, 0.875, 0.1383], ["Ga", 0.9981, 0.0073, 0.092], ["In", 0.2401, 0.2582, 0.0901], ["Ga", 0.003, 0.5073, 0.0878], ["In", 0.2521, 0.7485, 0.0908], ["Ga", 0.497, 0.0041, 0.0941], ["In", 0.7514, 0.249, 0.0937], ["Ga", 0.501, 0.5027, 0.0949], ["In", 0.7515, 0.7464, 0.0917], ["As", 0.1254, 0.3916, 0.0374], ["As", 0.3847, 0.1325, 0.046], ["As", 0.1248, 0.8903, 0.047], ["As", 0.3993, 0.6274, 0.0468], ["As", 0.6209, 0.3847, 0.0517], ["As", 0.892, 0.1413, 0.0457], ["As", 0.6063, 0.8751, 0.0501], ["As", 0.8898, 0.6404, 0.0391], ["Ga", 0.9958, 0.28, 0.9918], ["In", 0.2732, 0.9966, 0.9977], ["Ga", 0.9936, 0.8006, 0.9984], ["In", 0.297, 0.4964, 0.9941], ["Ga", 0.4918, 0.2764, 0.0078], ["In", 0.761, 0.9881, 0.0142], ["Ga", 0.497, 0.7641, 0.9984], ["In", 0.7632, 0.487, 0.0013], ["Hf", 0.9314, 0.909, 0.636], ["Hf", 0.3859, 0.4963, 0.6841], ["Mg", 0.3885, 0.0239, 0.6025], ["O", 0.4543, 0.598, 0.8781], ["O", 0.0071, 0.8113, 0.8363], ["Mg", 0.7937, 0.3599, 0.9205], ["Hf", 0.6521, 0.972, 0.6236], ["Mg", 0.2795, 0.5212, 0.5124], ["O", 0.1264, 0.6567, 0.5891], ["O", 0.1606, 0.9339, 0.7654], ["O", 0.2396, 0.9871, 0.9329], ["O", 0.5099, 0.3325, 0.5597], ["O", 0.8322, 0.1855, 0.7248], ["Hf", 0.8666, 0.6216, 0.6914], ["Hf", 0.2968, 0.3118, 0.8375], ["O", 0.9795, 0.0388, 0.8906], ["Hf", 0.6172, 0.9817, 0.8395], ["Mg", 0.6378, 0.2812, 0.8249], ["Mg", 0.2814, 0.5685, 0.8862], ["Mg", 0.0918, 0.6533, 0.6522], ["Hf", 0.085, 0.3788, 0.6408], ["O", 0.7884, 0.4626, 0.6917], ["O", 0.6058, 0.8202, 0.8732], ["Mg", 0.7512, 0.1065, 0.7692], ["O", 0.9772, 0.159, 0.5613], ["O", 0.9501, 0.4489, 0.5057], ["Hf", 0.8177, 0.447, 0.6264], ["O", 0.0168, 0.9019, 0.5843], ["O", 0.3797, 0.4214, 0.4825], ["O", 0.9418, 0.0526, 0.8101], ["Mg", 0.7, 0.8397, 0.9283], ["O", 0.8288, 0.0485, 0.6451], ["O", 0.7667, 0.6231, 0.6354], ["Mg", 0.1921, 0.0791, 0.6432], ["Hf", 0.2476, 0.7835, 0.9351], ["O", 0.235, 0.1371, 0.6991], ["Mg", 0.4593, 0.7746, 0.5656], ["O", 0.564, 0.8432, 0.6618], ["O", 0.7032, 0.4677, 0.5787], ["Mg", 0.8937, 0.1822, 0.614], ["O", 0.3173, 0.7785, 0.5998], ["O", 0.9728, 0.5246, 0.6507], ["O", 0.3025, 0.5719, 0.7337], ["O", 0.5804, 0.2182, 0.9653], ["Mg", 0.605, 0.5997, 0.9164], ["Mg", 0.0462, 0.4124, 0.8506], ["Hf", 0.9974, 0.718, 0.8888], ["O", 0.5799, 0.6652, 0.5883], ["O", 0.9949, 0.2457, 0.6578], ["Hf", 0.894, 0.181, 0.8604], ["O", 0.6693, 0.4679, 0.9454], ["O", 0.961, 0.3964, 0.5904], ["O", 0.9598, 0.7616, 0.6659], ["O", 0.5374, 0.5425, 0.7046], ["O", 0.2299, 0.8266, 0.5183], ["Mg", 0.0689, 0.8535, 0.7133], ["O", 0.9282, 0.8295, 0.7485], ["Hf", 0.1448, 0.5253, 0.7529], ["Mg", 0.1313, 0.1178, 0.9041], ["Mg", 0.9285, 0.0593, 0.9471], ["O", 0.3964, 0.6087, 0.5469], ["Hf", 0.3498, 0.8074, 0.6642], ["O", 0.4439, 0.9622, 0.8256], ["O", 0.2101, 0.4284, 0.8703], ["O", 0.4024, 0.8388, 0.7247], ["Mg", 0.932, 0.3067, 0.5375], ["O", 0.8285, 0.1894, 0.9236], ["Mg", 0.5536, 0.5155, 0.8262], ["O", 0.8991, 0.9134, 0.981], ["O", 0.2402, 0.4515, 0.5657], ["Mg", 0.4377, 0.103, 0.7885], ["O", 0.3289, 0.9756, 0.6577], ["Hf", 0.2905, 0.5953, 0.6003], ["O", 0.2787, 0.6179, 0.9454], ["Hf", 0.8215, 0.493, 0.8254], ["O", 0.4034, 0.6467, 0.6525], ["Mg", 0.5466, 0.3569, 0.9307], ["Mg", 0.4094, 0.695, 0.7572], ["O", 0.7613, 0.2826, 0.6247], ["O", 0.1917, 0.773, 0.6811], ["O", 0.7508, 0.8765, 0.8184], ["O", 0.057, 0.1711, 0.9582], ["O", 0.7015, 0.9914, 0.9526], ["O", 0.8395, 0.7866, 0.8953], ["Hf", 0.7677, 0.8167, 0.7582], ["O", 0.9078, 0.928, 0.4901], ["O", 0.6702, 0.0868, 0.5773], ["O", 0.9649, 0.5707, 0.8655], ["O", 0.3623, 0.3305, 0.7056], ["O", 0.2022, 0.981, 0.8458], ["Hf", 0.3448, 0.3116, 0.5827], ["O", 0.4167, 0.3791, 0.9711], ["O", 0.2814, 0.2287, 0.5303], ["O", 0.5168, 0.9277, 0.5851], ["Hf", 0.4625, 0.7489, 0.8488], ["O", 0.5951, 0.0781, 0.6683], ["O", 0.071, 0.7639, 0.9481], ["Mg", 0.5439, 0.945, 0.711], ["O", 0.7691, 0.3016, 0.5222], ["Mg", 0.7236, 0.1958, 0.6779], ["Mg", 0.9777, 0.0019, 0.5384], ["Hf", 0.5385, 0.5034, 0.5627], ["Mg", 0.6492, 0.4308, 0.7256], ["O", 0.1337, 0.6642, 0.7911], ["O", 0.6443, 0.2882, 0.8874], ["O", 0.6857, 0.9576, 0.7446], ["O", 0.6942, 0.5682, 0.8641], ["O", 0.3577, 0.8329, 0.9826], ["O", 0.7273, 0.7039, 0.7142], ["O", 0.0719, 0.2167, 0.8478], ["Mg", 0.5966, 0.9881, 0.5337], ["O", 0.9632, 0.437, 0.7928], ["Mg", 0.6628, 0.2553, 0.5706], ["O", 0.4099, 0.1879, 0.6231], ["Hf", 0.1811, 0.8172, 0.8173], ["Hf", 0.4611, 0.1919, 0.6845], ["O", 0.6074, 0.5216, 0.5043], ["O", 0.2327, 0.0247, 0.5794], ["Mg", 0.6049, 0.6766, 0.6667], ["O", 0.5277, 0.0497, 0.8918], ["Mg", 0.1469, 0.1576, 0.5565], ["O", 0.2807, 0.1777, 0.7908], ["Hf", 0.2152, 0.2677, 0.736], ["O", 0.1352, 0.5908, 0.492], ["O", 0.4406, 0.0741, 0.7304], ["O", 0.5984, 0.1255, 0.8033], ["Mg", 0.0186, 0.5652, 0.5504], ["Mg", 0.2953, 0.9885, 0.7224], ["O", 0.3328, 0.7551, 0.8086], ["O", 0.5367, 0.6716, 0.7995], ["O", 0.211, 0.3911, 0.7865], ["Mg", 0.7778, 0.4812, 0.5204], ["O", 0.212, 0.5162, 0.651], ["O", 0.0039, 0.606, 0.7295], ["O", 0.689, 0.8232, 0.53], ["O", 0.8857, 0.3633, 0.8694], ["Mg", 0.9752, 0.1288, 0.7004], ["O", 0.1121, 0.0504, 0.5003], ["O", 0.0609, 0.1896, 0.7542], ["Mg", 0.7368, 0.7266, 0.8478], ["Mg", 0.9734, 0.6956, 0.7844], ["O", 0.3658, 0.8369, 0.8934], ["O", 0.1214, 0.391, 0.7086], ["O", 0.6296, 0.0864, 0.484], ["O", 0.6801, 0.4311, 0.7932], ["O", 0.1891, 0.2585, 0.6118], ["O", 0.4548, 0.3641, 0.8316], ["O", 0.8836, 0.3774, 0.974], ["O", 0.4152, 0.4552, 0.6171], ["O", 0.8565, 0.6265, 0.5461], ["O", 0.1798, 0.7199, 0.8778], ["Hf", 0.1038, 0.0847, 0.8031], ["Hf", 0.7412, 0.7126, 0.5771], ["Mg", 0.9154, 0.2883, 0.7649], ["O", 0.5984, 0.7267, 0.9568], ["Mg", 0.1684, 0.8254, 0.5746], ["Mg", 0.2708, 0.9857, 0.5169], ["O", 0.751, 0.0579, 0.8668], ["O", 0.7768, 0.8507, 0.6122], ["O", 0.5921, 0.2854, 0.7016], ["O", 0.4366, 0.9713, 0.5043], ["Hf", 0.6626, 0.1332, 0.9203], ["O", 0.8185, 0.6561, 0.799], ["Hf", 0.3554, 0.0116, 0.8802], ["O", 0.8046, 0.2317, 0.8091], ["O", 0.0478, 0.9914, 0.6744], ["O", 0.3006, 0.1751, 0.8793], ["Mg", 0.8908, 0.9338, 0.8517]]}, "structure_after_r2scan": {"lattice_angstrom": [[11.782, 0.0, 0.0], [0.0, 11.782, 0.0], [0.0, 0.0, 31.947]], "sites_fractional": [["Ga", 0.0111, 0.9896, 0.4544], ["In", 0.2823, 0.2614, 0.466], ["Ga", 0.0157, 0.5019, 0.4593], ["In", 0.2193, 0.7284, 0.4635], ["Ga", 0.5005, 0.0103, 0.4525], ["In", 0.7226, 0.2079, 0.4646], ["Ga", 0.5003, 0.4791, 0.4581], ["In", 0.7709, 0.8017, 0.4716], ["As", 0.1218, 0.3634, 0.417], ["As", 0.383, 0.1339, 0.4112], ["As", 0.1177, 0.8616, 0.4103], ["As", 0.3908, 0.6312, 0.4194], ["As", 0.6215, 0.3597, 0.4146], ["As", 0.8906, 0.1292, 0.4168], ["As", 0.6175, 0.8695, 0.4147], ["As", 0.8819, 0.6364, 0.4225], ["Ga", 0.0008, 0.2511, 0.3691], ["In", 0.2495, 0.999, 0.3683], ["Ga", 0.9925, 0.7437, 0.368], ["In", 0.254, 0.5017, 0.3723], ["Ga", 0.5025, 0.2528, 0.3661], ["In", 0.7522, 0.0011, 0.3705], ["Ga", 0.5009, 0.7491, 0.3692], ["In", 0.7537, 0.5037, 0.3723], ["As", 0.1151, 0.125, 0.3227], ["As", 0.385, 0.375, 0.3227], ["As", 0.1151, 0.625, 0.3227], ["As", 0.385, 0.875, 0.3227], ["As", 0.6151, 0.125, 0.3227], ["As", 0.885, 0.375, 0.3227], ["As", 0.6151, 0.625, 0.3227], ["As", 0.885, 0.875, 0.3227], ["Ga", 0.0, 0.0, 0.2766], ["In", 0.25, 0.25, 0.2766], ["Ga", 0.0, 0.5, 0.2766], ["In", 0.25, 0.75, 0.2766], ["Ga", 0.5, 0.0, 0.2766], ["In", 0.75, 0.25, 0.2766], ["Ga", 0.5, 0.5, 0.2766], ["In", 0.75, 0.75, 0.2766], ["As", 0.1151, 0.375, 0.2305], ["As", 0.385, 0.125, 0.2305], ["As", 0.1151, 0.875, 0.2305], ["As", 0.385, 0.625, 0.2305], ["As", 0.6151, 0.375, 0.2305], ["As", 0.885, 0.125, 0.2305], ["As", 0.6151, 0.875, 0.2305], ["As", 0.885, 0.625, 0.2305], ["Ga", 0.0, 0.25, 0.1844], ["In", 0.25, 0.0, 0.1844], ["Ga", 0.0, 0.75, 0.1844], ["In", 0.25, 0.5, 0.1844], ["Ga", 0.5, 0.25, 0.1844], ["In", 0.75, 0.0, 0.1844], ["Ga", 0.5, 0.75, 0.1844], ["In", 0.75, 0.5, 0.1844], ["As", 0.1151, 0.125, 0.1383], ["As", 0.385, 0.375, 0.1383], ["As", 0.1151, 0.625, 0.1383], ["As", 0.385, 0.875, 0.1383], ["As", 0.6151, 0.125, 0.1383], ["As", 0.885, 0.375, 0.1383], ["As", 0.6151, 0.625, 0.1383], ["As", 0.885, 0.875, 0.1383], ["Ga", 0.9982, 0.0053, 0.0915], ["In", 0.2409, 0.2558, 0.0899], ["Ga", 0.0022, 0.5039, 0.0876], ["In", 0.2516, 0.7475, 0.0908], ["Ga", 0.4975, 0.0019, 0.0937], ["In", 0.7518, 0.2479, 0.0934], ["Ga", 0.5011, 0.5014, 0.0947], ["In", 0.7521, 0.7441, 0.0913], ["As", 0.1188, 0.3822, 0.0371], ["As", 0.3798, 0.123, 0.0455], ["As", 0.1194, 0.8828, 0.046], ["As", 0.3925, 0.6192, 0.0467], ["As", 0.6156, 0.3782, 0.0512], ["As", 0.8863, 0.1334, 0.0448], ["As", 0.5997, 0.866, 0.05], ["As", 0.8848, 0.6314, 0.0379], ["Ga", 0.9869, 0.2672, 0.9913], ["In", 0.2695, 0.9832, 0.9969], ["Ga", 0.9861, 0.7907, 0.9978], ["In", 0.2905, 0.4838, 0.9944], ["Ga", 0.4869, 0.2663, 0.0078], ["In", 0.7539, 0.9781, 0.0131], ["Ga", 0.4892, 0.7518, 0.9979], ["In", 0.7565, 0.4759, 0.9996], ["Hf", 0.9153, 0.8899, 0.6338], ["Hf", 0.3681, 0.4764, 0.6836], ["Mg", 0.374, 0.0064, 0.6017], ["O", 0.4421, 0.5809, 0.8772], ["O", 0.9928, 0.7912, 0.8355], ["Mg", 0.784, 0.342, 0.9201], ["Hf", 0.6361, 0.9526, 0.6206], ["Mg", 0.2675, 0.5046, 0.5106], ["O", 0.1097, 0.6368, 0.5881], ["O", 0.1438, 0.9142, 0.7643], ["O", 0.2299, 0.9726, 0.9324], ["O", 0.4928, 0.3138, 0.5566], ["O", 0.821, 0.1628, 0.7235], ["Hf", 0.8498, 0.6041, 0.6899], ["Hf", 0.2852, 0.2941, 0.8364], ["O", 0.9692, 0.0218, 0.8899], ["Hf", 0.6046, 0.9633, 0.8395], ["Mg", 0.6256, 0.2612, 0.8235], ["Mg", 0.2687, 0.5513, 0.8861], ["Mg", 0.076, 0.6339, 0.652], ["Hf", 0.0694, 0.36, 0.6406], ["O", 0.7738, 0.4433, 0.6904], ["O", 0.5935, 0.8009, 0.873], ["Mg", 0.7411, 0.0838, 0.7682], ["O", 0.9637, 0.1427, 0.5594], ["O", 0.9429, 0.4348, 0.5041], ["Hf", 0.801, 0.4272, 0.6258], ["O", 0.0021, 0.8844, 0.5823], ["O", 0.37, 0.4111, 0.4788], ["O", 0.9285, 0.0313, 0.8095], ["Mg", 0.6881, 0.8225, 0.9281], ["O", 0.81, 0.0283, 0.6415], ["O", 0.75, 0.6024, 0.6337], ["Mg", 0.1765, 0.0603, 0.6417], ["Hf", 0.236, 0.7674, 0.9351], ["O", 0.2122, 0.1164, 0.6985], ["Mg", 0.4411, 0.7545, 0.5646], ["O", 0.5438, 0.8231, 0.6586], ["O", 0.6843, 0.4447, 0.5784], ["Mg", 0.8793, 0.1624, 0.6122], ["O", 0.3003, 0.7588, 0.599], ["O", 0.9572, 0.5051, 0.6492], ["O", 0.2849, 0.5501, 0.733], ["O", 0.5729, 0.2045, 0.9654], ["Mg", 0.5929, 0.5831, 0.9155], ["Mg", 0.0344, 0.3916, 0.8497], ["Hf", 0.9853, 0.6996, 0.8884], ["O", 0.5641, 0.6471, 0.5866], ["O", 0.979, 0.2263, 0.6562], ["Hf", 0.8808, 0.1622, 0.8596], ["O", 0.6612, 0.4515, 0.9441], ["O", 0.9464, 0.3808, 0.5883], ["O", 0.9424, 0.7421, 0.6632], ["O", 0.5216, 0.5184, 0.7022], ["O", 0.226, 0.8125, 0.5179], ["Mg", 0.0521, 0.8354, 0.7118], ["O", 0.91, 0.8091, 0.7459], ["Hf", 0.125, 0.5039, 0.7528], ["Mg", 0.1218, 0.1041, 0.903], ["Mg", 0.922, 0.0475, 0.9467], ["O", 0.3811, 0.5911, 0.5456], ["Hf", 0.3338, 0.7876, 0.6632], ["O", 0.4321, 0.9408, 0.8247], ["O", 0.1988, 0.41, 0.8696], ["O", 0.3863, 0.8194, 0.7236], ["Mg", 0.9211, 0.2909, 0.5356], ["O", 0.8163, 0.1719, 0.9235], ["Mg", 0.5419, 0.4981, 0.8249], ["O", 0.8933, 0.9054, 0.9809], ["O", 0.225, 0.4336, 0.5632], ["Mg", 0.4256, 0.081, 0.7871], ["O", 0.3127, 0.9562, 0.6563], ["Hf", 0.274, 0.5761, 0.5991], ["O", 0.269, 0.6027, 0.9453], ["Hf", 0.8086, 0.4753, 0.8246], ["O", 0.3861, 0.626, 0.6515], ["Mg", 0.5373, 0.3413, 0.9298], ["Mg", 0.3903, 0.6762, 0.7569], ["O", 0.7473, 0.2624, 0.6233], ["O", 0.1748, 0.7537, 0.68], ["O", 0.736, 0.859, 0.8171], ["O", 0.0482, 0.1616, 0.9562], ["O", 0.6871, 0.9738, 0.9526], ["O", 0.8276, 0.7695, 0.8948], ["Hf", 0.7503, 0.796, 0.757], ["O", 0.8984, 0.9176, 0.4866], ["O", 0.651, 0.0696, 0.575], ["O", 0.9512, 0.5528, 0.865], ["O", 0.3486, 0.3086, 0.7042], ["O", 0.1905, 0.962, 0.8444], ["Hf", 0.3302, 0.2938, 0.5818], ["O", 0.4104, 0.3674, 0.9712], ["O", 0.2678, 0.2146, 0.5283], ["O", 0.4993, 0.9089, 0.5815], ["Hf", 0.4498, 0.7314, 0.8478], ["O", 0.5792, 0.0564, 0.6658], ["O", 0.0597, 0.7493, 0.9476], ["Mg", 0.528, 0.9243, 0.7086], ["O", 0.7579, 0.287, 0.5212], ["Mg", 0.7126, 0.1706, 0.6762], ["Mg", 0.9663, 0.9863, 0.5364], ["Hf", 0.5225, 0.4842, 0.5619], ["Mg", 0.6355, 0.4103, 0.7243], ["O", 0.1184, 0.6465, 0.7893], ["O", 0.6319, 0.2684, 0.8861], ["O", 0.6713, 0.9368, 0.7417], ["O", 0.6816, 0.5503, 0.8629], ["O", 0.3501, 0.82, 0.9813], ["O", 0.7097, 0.6844, 0.7125], ["O", 0.0582, 0.1984, 0.8468], ["Mg", 0.5798, 0.9737, 0.5308], ["O", 0.9518, 0.4202, 0.7911], ["Mg", 0.6481, 0.239, 0.5692], ["O", 0.396, 0.1703, 0.6221], ["Hf", 0.1662, 0.7982, 0.8165], ["Hf", 0.4504, 0.1724, 0.6832], ["O", 0.5953, 0.5075, 0.504], ["O", 0.2198, 0.0105, 0.5779], ["Mg", 0.5875, 0.6561, 0.6648], ["O", 0.5143, 0.0318, 0.8913], ["Mg", 0.1339, 0.1424, 0.5551], ["O", 0.2698, 0.1592, 0.7897], ["Hf", 0.2032, 0.2476, 0.7355], ["O", 0.1333, 0.5808, 0.4868], ["O", 0.4252, 0.055, 0.7286], ["O", 0.5868, 0.104, 0.802], ["Mg", 0.9973, 0.5376, 0.555], ["Mg", 0.2787, 0.9696, 0.721], ["O", 0.3171, 0.7343, 0.8085], ["O", 0.5227, 0.6545, 0.798], ["O", 0.1946, 0.3708, 0.7863], ["Mg", 0.7625, 0.4634, 0.5199], ["O", 0.1967, 0.495, 0.6495], ["O", 0.9887, 0.5873, 0.7273], ["O", 0.6789, 0.8054, 0.5273], ["O", 0.8724, 0.3444, 0.8679], ["Mg", 0.9675, 0.1116, 0.7002], ["O", 0.1023, 0.0366, 0.4992], ["O", 0.0473, 0.171, 0.7543], ["Mg", 0.7252, 0.7093, 0.8474], ["Mg", 0.9585, 0.679, 0.7828], ["O", 0.3517, 0.8184, 0.8923], ["O", 0.1071, 0.37, 0.7078], ["O", 0.6228, 0.0735, 0.4814], ["O", 0.6687, 0.4117, 0.7921], ["O", 0.1738, 0.2422, 0.6104], ["O", 0.4423, 0.3469, 0.83], ["O", 0.8771, 0.3667, 0.9725], ["O", 0.3994, 0.4359, 0.6151], ["O", 0.8402, 0.6033, 0.5468], ["O", 0.1661, 0.7024, 0.8775], ["Hf", 0.0892, 0.0649, 0.8026], ["Hf", 0.7245, 0.6938, 0.5756], ["Mg", 0.9018, 0.2697, 0.7634], ["O", 0.5891, 0.709, 0.9567], ["Mg", 0.1529, 0.8046, 0.5726], ["Mg", 0.2606, 0.9731, 0.5158], ["O", 0.7387, 0.0385, 0.8667], ["O", 0.7607, 0.8306, 0.6102], ["O", 0.5821, 0.2628, 0.7005], ["O", 0.4239, 0.9656, 0.4994], ["Hf", 0.6498, 0.1156, 0.92], ["O", 0.8045, 0.6375, 0.7979], ["Hf", 0.3426, 0.9927, 0.8794], ["O", 0.7927, 0.2112, 0.8079], ["O", 0.0299, 0.972, 0.6722], ["O", 0.2877, 0.1569, 0.8778], ["Mg", 0.8776, 0.9146, 0.852]]}, "definitions": "The barrier for holes is the channel's valence edge less the insulator's, and that for electrons is the insulator's conduction edge less the channel's. By our own rule, the glass's valence edge passes over one filled level for every 20 anions, which in oxides usually puts it 0.2 to 0.7 eV under the highest, and with nitrogen can put it further. Its conduction edge passes over up to as many empty levels that are spread over fewer than ten atoms.", "run_times": ["r²SCAN and HSE06 on the channel's crystal in our DFT code (8 atoms): 279 s on 16 vCPUs (AMD EPYC).", "melt, quench and vibrations of the glass with PET-MAD, 6 runs (113 atoms): 3,678 to 3,972 s each on 4 vCPUs (AMD EPYC).", "r²SCAN relaxation of the glass in our DFT code, 6 runs (113 atoms): 161 to 482 s each on 16 vCPUs (AMD EPYC, Intel Xeon).", "levels of the glass in our DFT code, once with HSE06 and twice with dielectric-dependent PBE0, 6 runs (113 atoms): 420 to 601 s each on 16 vCPUs (AMD EPYC).", "melt and quench of the insulator on the channel with PET-MAD, 10 runs (256 atoms): 572 to 1,459 s each on 16 vCPUs (AMD EPYC, Intel Xeon).", "r²SCAN relaxation of the stack in our DFT code, 10 runs (256 atoms): 349 to 1,620 s each on 16 vCPUs (AMD EPYC)."]}